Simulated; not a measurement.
{"formula": "K4Zn2SnGe", "space_group": "Amm2", "property": "effective masses", "method": {"name": "r²SCAN without spin–orbit coupling or phonons, as the bare bands' conductivity masses, averaged over each edge's carriers at 300 K", "program": "The DFT code and BoltzTraP2 26.3.1", "known_error": "In our tests against HSE06 with spin–orbit coupling, r²SCAN's mean masses were 8% off for the electrons of 12 semiconductors and 13% off for the holes of nine, which were mostly too light."}, "notes": ["A carrier's mass is the harmonic mean over directions.", "The distance to the next band is the least at one k-point, among the states within 0.1 eV of the edge.", "Coordinates of k are in the reciprocal axes of the conventional cell."], "caution": "The crystal's structure or ground state is in some doubt; see the notes after the results.", "values": {"electron_mass_mₑ": 0.75, "electron_masses_by_direction_mₑ": {"along a": 0.46, "along b": 0.77, "along c": 1.9}, "electron_density_of_states_mass_mₑ": 1.1, "effective_density_of_conduction_states_at_300_K_per_cm3": 2.7e+19, "conduction_bottom_at": "near k = (0, 0, 0.08)", "distance_to_the_next_conduction_band_eV": 0.49, "hole_mass_mₑ": 1.0, "hole_masses_by_direction_mₑ": {"along a": 0.76, "along b": 0.8, "along c": 2.5}, "hole_density_of_states_mass_mₑ": 1.1, "effective_density_of_valence_states_at_300_K_per_cm3": 2.9e+19, "valence_top_at": "zone-boundary point k = (0, 1, 0)", "distance_to_the_next_valence_band_eV": 0.65}, "structure": {"cell": {"a": 6.26, "b": 10.671, "c": 7.973}, "sites": [["K", "4d", 0, 0.1641, 0], ["K", "4e", 0.5, 0.173, 0.2935], ["Zn", "4c", 0.2693, 0, 0.6645], ["Sn", "2a", 0, 0, 0.418], ["Ge", "2b", 0.5, 0, 0.9038]], "relaxed_in": "r²SCAN", "starting_structure": "a calculated one from the Open Quantum Materials Database"}, "ground_state": {"method": "r²SCAN", "program": "dft", "energy_above_hull_meV_per_atom": 0, "magnetic_order": "none"}, "notes_on_the_results": {"notes": ["The remaining notes are on the crystal's structure and ground state.", "In r²SCAN, a gap as narrow as this crystal's is often half the real one, or less."]}, "run_times": {"this_property": ["r²SCAN single point with band energies, 3 runs (8 atoms, 105 k-points): from 12 s (bands at 1 k-point) to 30 s (bands at 79 k-points) on 4 vCPUs (AMD EPYC), summing to 56 s.", "r²SCAN single point with band energies, 4 runs (8 atoms, 105 k-points): from 16 s (bands at 320 k-points) to 22 s (bands at 231 k-points) on 16 vCPUs, summing to 76 s.", "BoltzTraP2, band interpolation and Boltzmann transport (8 atoms, 4 bands, 564 irreducible k-points): 15 s on 4 vCPUs (AMD EPYC).", "Together these used 25 vCPU-minutes."]}}